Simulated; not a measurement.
{"formula": "Ca3FeN3", "space_group": "P6_3/m", "property": "plasma frequency and Fermi velocity", "method": {"name": "r²SCAN", "program": "The DFT code and BoltzTraP2 26.3.1", "known_error": "In our tests on 28 metals, its plasma frequencies missed the measured ones by 13% in the median and were mostly too high, most of all in the magnets Fe and FeSn, at 1.7 and 2.6 times the measured."}, "notes": ["BoltzTraP2 interpolated the bands from 290 irreducible k-points. The sums over the Fermi surface are at 300 K, without spin–orbit coupling. The plasma frequency is Drude's, unscreened. All electrons are taken to have one mean free path λ, which isn't calculated. Correlations that make electrons heavier are left out.", "These are the figures of the magnetic order that is given, and can change much with that order.", "The remaining notes are on the crystal's structure and ground state.", "r²SCAN can give a metal moments that are too large, or that the real one lacks, and can choose the wrong order."], "caution": "Some of these results are doubtful; see the notes after them.", "structure": {"cell": {"a": 7.166, "c": 4.963}, "sites": [["Ca", "6h", 0.3597, 0.0844, 0.25], ["Fe", "2c", "1/3", "2/3", 0.25], ["N", "6h", 0.1045, 0.6969, 0.25]], "relaxed_in": "r²SCAN", "starting_structure": "a calculated one from the Materials Project"}, "values": {"plasma_frequency_eV": 0.8, "rms_fermi_velocity_1e5_m_per_s": 1.61, "resistivity_times_mean_free_path_1e-16_ohm_m2": 158, "lowest_plasma_frequency_eV": 0.42, "highest_plasma_frequency_eV": 0.94, "resistivity_times_mean_free_path_along_best_axis_1e-16_ohm_m2": 131, "resistivity_times_mean_free_path_along_worst_axis_1e-16_ohm_m2": 266}, "ground_state": {"method": "r²SCAN", "program": "dft", "energy_above_hull_meV_per_atom": 0, "magnetic_order": "antiferromagnetic"}, "notes_on_the_results": {"notes": ["The plasma frequency is 0.94 eV in the ab plane and 0.42 along c, with a root mean square of 0.80. On their own k-mesh, these sums have 0.15 states per eV and atom at the Fermi level.", "The resistivity times λ is 131 × 10⁻¹⁶ Ω m² in the ab plane and 266 along c, with a harmonic mean of 158.", "In this method it has few carriers, whose number rests on a slight overlap of the bands, so these figures are only rough.", "The remaining notes are on the crystal's structure and ground state.", "The Fe ions lie on a symmetry axis and, by a rough count from the net moment, may have their d level partly filled. Uniform strains that split it led to no clearly lower state, but no run started from a Jahn–Teller distortion that alternates from ion to ion. So r²SCAN could have missed a gap that needs such a distortion, or an order of the orbitals or charges.", "The ground state's bands, in r²SCAN, touch or overlap only slightly, and that functional can close a real gap."]}, "run_times": {"this_property": ["r²SCAN single point with band energies, 5 runs (14 atoms, 490 k-points, spin-polarised): from 25 s (bands at 54 k-points) to 60 s (bands at 320 k-points) on 16 vCPUs (AMD EPYC), summing to 3.6 min.", "BoltzTraP2, band interpolation and Boltzmann transport, 3 runs (14 atoms, 6 bands): from 2 s (105 irreducible k-points) to 3 s (290 irreducible k-points) on 4 vCPUs (AMD EPYC), summing to 8 s.", "Together these used 58 vCPU-minutes."]}}